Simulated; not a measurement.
{"material": "Cr₃Si on AlGaN₂(000-1)", "family": "contacts to nitride semiconductors", "design": {"semiconductor": "AlGaN2", "face": "(000-1)", "contact": "Cr3Si"}, "name": "Cr₃Si on AlGaN₂(000-1)", "semiconductor": "AlGaN2", "semiconductor_face": "(000-1)", "contact": "Cr3Si", "contact_structure": "A15", "contact_space_group": "Pm-3n", "spin": "none, so any magnetic order is left out", "terminating_element": null, "segregated_element": null, "method": "Periodic cells of alternating semiconductor and contact, each with two interfaces and its own orientation of the contact, which takes the strain. The learned potential PET-MAD chose each cell's endings and arrangement. Our DFT code then relaxed all but the semiconductor's middle in r²SCAN (PAW, 480 eV). A barrier joins r²SCAN's Fermi level to the bulk's HSE06 band edges through the electrostatic potential in that middle, with spin–orbit coupling in the valence edge. It is the named face's, and the interface energy is the mean of that face's and the opposite one's. The interface energy is against the bulk semiconductor and the strained contact, whose strain energy is the learned potential's, at the chemical potentials given, which are in the middle of any range that is left free, and against the pure element for any added atoms. That with no reservoir has each cell at the potentials that favour it least, of those that the two crystals allow with the difference between the two mixed elements held as given. A relaxation has settled once its forces are under 0.12 eV/Å and the next step promises under 0.03 eV, or once they are under 0.35 eV/Å and two steps have gained under 0.03 eV.", "check_against_measurements": {"summary": "This method failed its comparison with measurements on such contacts. Against published electron barriers of 13 contacts on GaN and AlN, it was 1.16 eV off (root mean square), though studies of n-type and p-type layers differ by more than that among themselves. Within one study, the difference between two contacts was 1.00 eV off, which is worse than the 0.42 eV of predicting none. AlGaN₂, BN, most compounds and interface energies are unchecked. That comparison came before the search was made to favour stoichiometric faces, and a rerun of most of its cases was still worse than predicting none. The calculated gaps of GaN and AlN are 3.15 and 5.61 eV, against a measured 3.43 (Liu et al., MRS Proceedings) and 6.02 (Physical Review B 82, 075208, 2010). So these values are this method's, and aren't known to be a real contact's.", "properties": {}}, "notes": ["across this face the ordered alloy is a stack of pure planes, and each face is tried with only three of its four endings, so which parent compound's layer the contact meets, and a surplus of up to a plane, needn't be a preference", "on this polar face the barrier is rough, as the potential's slope in the semiconductor's middle is followed in a straight line to the face", "every interface is clean and at 0 K; the search lets the outer 3 to 4 Å of each crystal mix, which for a reactive metal can take up most or all of the contact, as that may be only 11 Å thick", "the search is short and can miss the lowest arrangement, and the barriers have no image lowering or band bending", "the k-mesh is shifted to leave out the zone's centre, so states at a band's very edge aren't sampled; a negative barrier means that the Fermi level lies in the band, and its size is rough", "VASP supplied the band edges' small steps from the k-mesh to the true extrema, and the spin–orbit shift", "the two mixed elements' chemical potentials differ as the energies of formation of AlN and GaN do, or as nearly as the contact allows", "in choosing the cells, any more or less N than a stoichiometric face has was priced at whichever end of the semiconductor's range of chemical potentials favours it least", "AlGaN₂ is an ordered crystal, which stands for the alloy with equal parts", "the search could add or remove outer atoms, so the element that meets the contact needn't be the one that usually ends this face"], "caution": "Some of these results are doubtful; see the notes after them.", "electron_barrier_eV": 1.56, "hole_barrier_eV": 2.63, "hse06_band_gap_eV": 4.18, "interface_energy_J_per_m2": 2.32, "interface_energy_with_no_reservoir_J_per_m2": 2.8, "values_are": "means over the cells", "cells_without_a_result": 0, "barrier_standard_error_eV": 0.19, "barrier_standard_error_is": "from the 0.27 eV by which such a contact's cells usually scatter", "chemical_potentials_against_the_elements_eV": {"Al": -2.6, "Ga": -0.65, "N": -0.65, "Cr": -0.23, "Si": -0.7}, "cells": [{"contact_face": "(111)", "contact_strains_percent": [-0.7, -0.7], "area_angstrom2": 34.3, "formula": "Al16Cr30Ga16N34Si11", "electron_barrier_eV": 1.59, "hole_barrier_eV": 2.59, "interface_energy_J_per_m2": 2.18, "rough_electron_barrier_at_the_opposite_face_eV": 2.25, "k_mesh": [6, 6, 1], "largest_force_eV_per_angstrom": 0.105, "relaxation_settled": true, "thickest_mixed_layer_angstrom": 0.0, "contact_atoms": 41, "contact_atoms_over_3.6_angstrom_from_the_semiconductors": 27, "structure_from_the_learned_potential": {"lattice_angstrom": [[6.291, 0.0, 0.0], [3.145, 5.448, 0.0], [-0.497, -1.805, 34.996]], "species": ["Cr", "Cr", "Cr", "Si", "Cr", "Cr", "Cr", "Si", "Cr", "Cr", "Cr", "Si", "N", "N", "Ga", "Ga", "Ga", "Ga", "N", "N", "N", "N", "Al", "Al", "Al", "Al", "N", "N", "N", "N", "Ga", "Ga", "Ga", "Ga", "N", "N", "N", "N", "Al", "Al", "Al", "Al", "N", "N", "N", "N", "Ga", "Ga", "Ga", "Ga", "N", "N", "N", "N", "Al", "Al", "Al", "Al", "N", "N", "N", "N", "Ga", "Ga", "Ga", "Ga", "N", "N", "N", "N", "Al", "Al", "Al", "Al", "N", "N", "N", "N", "Si", "Cr", "Cr", "Cr", "Si", "Cr", "Cr", "Cr", "Si", "Cr", "Cr", "Cr", "Si", "Cr", "Cr", "Cr", "Si", "Cr", "Cr", "Cr", "Si", "Cr", "Cr", "Cr", "Si", "Cr", "Cr", "Cr", "Si"], "cartesian_positions_angstrom": [[4.437, 1.362, -13.392], [2.087, -0.032, -13.385], [7.567, 4.084, -13.366], [3.652, 3.601, -12.757], [5.983, 3.154, -12.02], [2.07, 1.864, -12.073], [6.078, 0.39, -12.067], [3.658, 0.088, -11.479], [4.36, 2.256, -10.713], [4.459, 4.82, -10.767], [8.262, 3.642, -10.805], [6.789, 1.579, -10.168], [3.46, 3.597, -9.7], [6.408, 3.334, -9.946], [3.168, 3.627, -7.814], [6.299, 3.626, -7.953], [4.73, 0.952, -8.046], [1.525, 0.878, -7.959], [6.294, 5.462, -7.374], [3.096, 5.451, -7.251], [4.758, 2.72, -7.238], [1.573, 2.71, -7.28], [-0.013, 0.004, -5.363], [7.863, 2.718, -5.374], [6.295, 5.453, -5.409], [4.734, 2.719, -5.355], [4.707, 0.905, -4.806], [6.3, 3.643, -4.818], [1.575, 0.9, -4.824], [3.148, 3.627, -4.816], [4.718, 0.908, -2.846], [6.291, 3.632, -2.846], [1.573, 0.908, -2.846], [3.145, 3.632, -2.846], [0.0, 0.0, -2.178], [7.864, 2.724, -2.178], [6.291, 5.448, -2.178], [4.718, 2.724, -2.178], [0.0, 0.0, -0.286], [7.864, 2.724, -0.286], [6.291, 5.448, -0.286], [4.718, 2.724, -0.286], [4.718, 0.908, 0.286], [6.291, 3.632, 0.286], [1.573, 0.908, 0.286], [3.145, 3.632, 0.286], [4.718, 0.908, 2.252], [6.291, 3.632, 2.252], [1.573, 0.908, 2.252], [3.145, 3.632, 2.252], [0.0, 0.0, 2.919], [7.864, 2.724, 2.919], [6.291, 5.448, 2.919], [4.718, 2.724, 2.919], [0.001, 0.001, 4.8], [7.864, 2.723, 4.806], [6.294, 5.449, 4.806], [4.718, 2.726, 4.806], [4.723, 0.908, 5.395], [6.291, 3.632, 5.39], [1.571, 0.904, 5.395], [3.143, 3.636, 5.394], [6.291, 3.634, 7.337], [3.135, 3.646, 7.344], [4.734, 0.912, 7.344], [1.567, 0.894, 7.344], [4.708, 2.735, 8.01], [1.569, 2.712, 8.01], [3.158, 0.005, 8.01], [6.291, 0.001, 8.076], [4.668, 2.743, 9.871], [1.584, 2.672, 9.87], [3.189, 0.038, 9.871], [0.002, 0.003, 9.994], [6.291, 3.633, 10.374], [3.092, 3.614, 10.513], [1.618, 0.872, 10.511], [4.731, 0.966, 10.512], [6.291, 3.634, 12.115], [2.852, 3.217, 12.42], [2.078, 0.87, 12.421], [4.515, 1.369, 12.425], [3.15, 5.448, 13.354], [7.04, 5.059, 13.812], [7.156, 2.273, 13.812], [4.684, 3.56, 13.812], [3.148, 1.815, 14.536], [8.638, 4.07, 15.158], [4.739, 5.442, 15.159], [5.5, 1.378, 15.16], [6.292, 3.63, 15.747], [3.938, 3.181, 16.442], [3.934, 0.444, 16.444], [1.567, 1.816, 16.444], [3.148, 5.447, 17.082], [7.859, 3.632, 17.732], [5.512, 2.273, 17.734], [5.509, 4.984, 17.732], [3.148, 1.813, 18.385], [0.783, 1.356, 19.03], [3.933, 4.085, 19.032], [7.873, 5.444, 19.029], [6.299, 3.633, 19.674], [4.728, 1.819, 20.328], [2.356, 0.445, 20.33], [2.36, 3.176, 20.332], [3.146, 5.447, 20.994]]}, "structure_relaxed_in_r2scan": {"lattice_angstrom": [[6.291, 0.0, 0.0], [3.145, 5.448, 0.0], [-0.555, -1.774, 35.041]], "species": ["Cr", "Cr", "Cr", "Si", "Cr", "Cr", "Cr", "Si", "Cr", "Cr", "Cr", "Si", "N", "N", "Ga", "Ga", "Ga", "Ga", "N", "N", "N", "N", "Al", "Al", "Al", "Al", "N", "N", "N", "N", "Ga", "Ga", "Ga", "Ga", "N", "N", "N", "N", "Al", "Al", "Al", "Al", "N", "N", "N", "N", "Ga", "Ga", "Ga", "Ga", "N", "N", "N", "N", "Al", "Al", "Al", "Al", "N", "N", "N", "N", "Ga", "Ga", "Ga", "Ga", "N", "N", "N", "N", "Al", "Al", "Al", "Al", "N", "N", "N", "N", "Si", "Cr", "Cr", "Cr", "Si", "Cr", "Cr", "Cr", "Si", "Cr", "Cr", "Cr", "Si", "Cr", "Cr", "Cr", "Si", "Cr", "Cr", "Cr", "Si", "Cr", "Cr", "Cr", "Si", "Cr", "Cr", "Cr", "Si"], "cartesian_positions_angstrom": [[4.501, 1.328, -13.437], [2.145, -0.063, -13.424], [7.629, 4.054, -13.406], [3.71, 3.558, -12.792], [6.01, 3.134, -12.038], [2.112, 1.845, -12.089], [6.156, 0.347, -12.112], [3.715, 0.067, -11.526], [4.417, 2.204, -10.691], [4.481, 4.761, -10.819], [8.314, 3.599, -10.834], [6.829, 1.522, -10.182], [3.492, 3.585, -9.689], [6.485, 3.249, -9.919], [3.169, 3.647, -7.81], [6.3, 3.63, -7.951], [4.691, 0.98, -8.129], [1.504, 0.886, -7.956], [6.274, 5.466, -7.361], [3.064, 5.47, -7.249], [4.755, 2.736, -7.226], [1.575, 2.717, -7.268], [-0.029, 0.014, -5.376], [7.858, 2.722, -5.376], [6.287, 5.458, -5.424], [4.729, 2.723, -5.364], [4.698, 0.912, -4.792], [6.297, 3.646, -4.804], [1.565, 0.904, -4.812], [3.142, 3.635, -4.8], [4.718, 0.908, -2.846], [6.291, 3.632, -2.846], [1.573, 0.908, -2.846], [3.145, 3.632, -2.846], [0.0, 0.0, -2.178], [7.864, 2.724, -2.178], [6.291, 5.448, -2.178], [4.718, 2.724, -2.178], [0.0, 0.0, -0.286], [7.864, 2.724, -0.286], [6.291, 5.448, -0.286], [4.718, 2.724, -0.286], [4.718, 0.908, 0.286], [6.291, 3.632, 0.286], [1.573, 0.908, 0.286], [3.145, 3.632, 0.286], [4.718, 0.908, 2.252], [6.291, 3.632, 2.252], [1.573, 0.908, 2.252], [3.145, 3.632, 2.252], [0.0, 0.0, 2.919], [7.864, 2.724, 2.919], [6.291, 5.448, 2.919], [4.718, 2.724, 2.919], [0.001, -0.0, 4.808], [7.863, 2.722, 4.813], [6.294, 5.448, 4.813], [4.717, 2.726, 4.813], [4.724, 0.909, 5.389], [6.292, 3.632, 5.384], [1.572, 0.903, 5.389], [3.142, 3.635, 5.389], [6.293, 3.632, 7.341], [3.133, 3.644, 7.351], [4.737, 0.913, 7.35], [1.57, 0.889, 7.351], [4.71, 2.738, 7.994], [1.567, 2.708, 7.996], [3.164, 0.002, 7.996], [6.292, -0.001, 8.061], [4.666, 2.752, 9.877], [1.577, 2.661, 9.879], [3.2, 0.033, 9.88], [0.002, -0.001, 10.002], [6.293, 3.632, 10.372], [3.082, 3.61, 10.492], [1.625, 0.86, 10.494], [4.736, 0.976, 10.493], [6.291, 3.632, 12.119], [2.881, 3.2, 12.408], [2.071, 0.869, 12.412], [4.499, 1.371, 12.41], [3.144, 5.446, 13.309], [6.99, 5.063, 13.817], [7.188, 2.31, 13.811], [4.707, 3.521, 13.823], [3.148, 1.812, 14.533], [8.641, 4.073, 15.128], [4.734, 5.443, 15.129], [5.506, 1.379, 15.13], [6.296, 3.633, 15.746], [3.935, 3.18, 16.455], [3.941, 0.45, 16.456], [1.572, 1.813, 16.456], [3.149, 5.445, 17.066], [7.863, 3.635, 17.731], [5.513, 2.269, 17.728], [5.503, 4.986, 17.731], [3.145, 1.812, 18.396], [0.775, 1.354, 19.04], [3.935, 4.09, 19.036], [7.876, 5.443, 19.032], [6.296, 3.633, 19.674], [4.729, 1.823, 20.328], [2.357, 0.443, 20.33], [2.35, 3.174, 20.34], [3.148, 5.455, 21.027]]}}, {"contact_face": "(111)", "contact_strains_percent": [-0.7, -0.7], "area_angstrom2": 34.3, "formula": "Al16Cr31Ga16N35Si10", "electron_barrier_eV": 1.52, "hole_barrier_eV": 2.67, "interface_energy_J_per_m2": 2.45, "rough_electron_barrier_at_the_opposite_face_eV": 1.9, "k_mesh": [6, 6, 1], "largest_force_eV_per_angstrom": 0.09, "relaxation_settled": true, "thickest_mixed_layer_angstrom": 0.9, "contact_atoms": 41, "contact_atoms_over_3.6_angstrom_from_the_semiconductors": 24, "structure_from_the_learned_potential": {"lattice_angstrom": [[6.291, 0.0, 0.0], [3.145, 5.448, 0.0], [0.278, 2.602, 35.037]], "species": ["Si", "Cr", "Cr", "Cr", "Si", "Cr", "Cr", "Cr", "Si", "Cr", "N", "Cr", "Cr", "N", "N", "Cr", "Ga", "N", "N", "Ga", "Ga", "N", "N", "Ga", "Al", "Al", "Al", "Al", "N", "N", "N", "N", "Ga", "Ga", "Ga", "Ga", "N", "N", "N", "N", "Al", "Al", "Al", "Al", "N", "N", "N", "N", "Ga", "Ga", "Ga", "Ga", "N", "N", "N", "N", "Al", "Al", "Al", "Al", "N", "N", "N", "N", "Ga", "Ga", "Ga", "Ga", "N", "N", "N", "N", "Al", "Al", "Al", "Al", "N", "N", "N", "N", "Si", "Cr", "Cr", "Cr", "Si", "Cr", "Cr", "Cr", "Si", "Cr", "Cr", "Cr", "Si", "Cr", "Cr", "Cr", "Si", "Cr", "Cr", "Cr", "Si", "Cr", "Cr", "Cr", "Si", "Cr", "Cr", "Cr"], "cartesian_positions_angstrom": [[4.479, 1.922, -14.092], [2.893, 3.743, -13.459], [6.821, 5.051, -13.413], [6.805, 2.429, -13.368], [1.308, 0.096, -12.784], [2.878, 1.9, -12.281], [5.255, 0.595, -12.065], [5.105, 3.253, -11.883], [7.766, 3.807, -11.428], [2.891, -0.057, -10.858], [4.222, 1.585, -10.875], [6.912, 1.702, -10.911], [3.622, 4.643, -10.616], [6.308, 3.491, -10.193], [1.551, 0.613, -9.672], [2.814, 2.234, -10.002], [6.297, 3.591, -8.124], [1.575, 2.753, -7.343], [4.734, 2.755, -7.325], [1.566, 0.882, -7.776], [4.684, 0.915, -7.744], [6.297, 5.366, -7.281], [6.256, 0.014, -7.216], [3.169, 3.733, -8.071], [-0.006, -0.005, -5.328], [7.87, 2.741, -5.41], [6.294, 5.418, -5.357], [4.725, 2.743, -5.387], [4.708, 0.917, -4.834], [6.298, 3.618, -4.815], [1.581, 0.912, -4.845], [3.149, 3.628, -4.822], [4.718, 0.908, -2.846], [6.291, 3.632, -2.846], [1.573, 0.908, -2.846], [3.145, 3.632, -2.846], [0.0, 0.0, -2.178], [7.864, 2.724, -2.178], [6.291, 5.448, -2.178], [4.718, 2.724, -2.178], [0.0, 0.0, -0.286], [7.864, 2.724, -0.286], [6.291, 5.448, -0.286], [4.718, 2.724, -0.286], [4.718, 0.908, 0.286], [6.291, 3.632, 0.286], [1.573, 0.908, 0.286], [3.145, 3.632, 0.286], [4.718, 0.908, 2.252], [6.291, 3.632, 2.252], [1.573, 0.908, 2.252], [3.145, 3.632, 2.252], [0.0, 0.0, 2.919], [7.864, 2.724, 2.919], [6.291, 5.448, 2.919], [4.718, 2.724, 2.919], [0.001, 0.003, 4.806], [7.865, 2.724, 4.804], [6.294, 5.448, 4.806], [4.718, 2.723, 4.806], [4.718, 0.908, 5.402], [6.29, 3.63, 5.39], [1.576, 0.908, 5.39], [3.145, 3.634, 5.39], [1.583, 0.91, 7.338], [3.14, 3.642, 7.338], [6.287, 3.624, 7.338], [4.718, 0.91, 7.356], [7.863, 2.725, 8.021], [6.291, 5.434, 8.027], [0.013, 0.009, 8.028], [4.704, 2.734, 8.03], [6.275, 5.394, 9.9], [1.575, 2.724, 9.897], [0.059, 0.015, 9.902], [4.68, 2.77, 9.904], [4.718, 0.91, 10.39], [1.629, 0.915, 10.505], [6.273, 3.583, 10.506], [3.113, 3.677, 10.509], [4.718, 0.908, 12.126], [6.509, 3.159, 12.412], [2.624, 3.697, 12.416], [1.886, 1.316, 12.417], [4.721, 4.535, 13.338], [6.337, 0.966, 13.801], [3.855, 2.271, 13.805], [7.116, 4.919, 13.803], [1.575, 2.717, 14.53], [5.511, 3.155, 15.151], [3.127, 4.539, 15.149], [2.37, 0.461, 15.153], [4.717, 0.902, 15.736], [3.154, 2.718, 16.434], [7.076, 4.086, 16.435], [0.78, 1.352, 16.436], [4.72, 4.536, 17.078], [5.5, 2.258, 17.725], [8.647, 4.993, 17.723], [3.154, 0.903, 17.726], [1.575, 2.712, 18.376], [6.293, 4.535, 19.018], [0.784, 0.442, 19.024], [3.931, 3.168, 19.023], [4.723, 0.898, 19.667], [2.355, 4.078, 20.313], [2.368, 1.345, 20.341], [6.296, 2.728, 20.318]]}, "structure_relaxed_in_r2scan": {"lattice_angstrom": [[6.291, 0.0, 0.0], [3.145, 5.448, 0.0], [0.125, 2.741, 35.091]], "species": ["Si", "Cr", "Cr", "Cr", "Si", "Cr", "Cr", "Cr", "Si", "Cr", "N", "Cr", "Cr", "N", "N", "Cr", "Ga", "N", "N", "Ga", "Ga", "N", "N", "Ga", "Al", "Al", "Al", "Al", "N", "N", "N", "N", "Ga", "Ga", "Ga", "Ga", "N", "N", "N", "N", "Al", "Al", "Al", "Al", "N", "N", "N", "N", "Ga", "Ga", "Ga", "Ga", "N", "N", "N", "N", "Al", "Al", "Al", "Al", "N", "N", "N", "N", "Ga", "Ga", "Ga", "Ga", "N", "N", "N", "N", "Al", "Al", "Al", "Al", "N", "N", "N", "N", "Si", "Cr", "Cr", "Cr", "Si", "Cr", "Cr", "Cr", "Si", "Cr", "Cr", "Cr", "Si", "Cr", "Cr", "Cr", "Si", "Cr", "Cr", "Cr", "Si", "Cr", "Cr", "Cr", "Si", "Cr", "Cr", "Cr"], "cartesian_positions_angstrom": [[4.636, 1.782, -14.14], [3.045, 3.595, -13.51], [6.992, 4.919, -13.465], [6.945, 2.284, -13.403], [1.478, -0.069, -12.813], [3.038, 1.721, -12.363], [5.444, 0.467, -12.135], [5.18, 3.109, -11.863], [7.901, 3.685, -11.453], [3.034, -0.128, -10.815], [4.391, 1.394, -10.969], [7.146, 1.588, -10.918], [3.721, 4.511, -10.64], [6.468, 3.372, -10.229], [1.618, 0.427, -9.674], [3.166, 2.282, -10.059], [6.322, 3.585, -8.062], [1.6, 2.718, -7.33], [4.751, 2.781, -7.279], [1.556, 0.851, -7.801], [4.606, 0.965, -7.962], [6.287, 5.364, -7.247], [6.195, 0.05, -7.257], [3.174, 3.732, -8.04], [-0.034, 0.011, -5.375], [7.87, 2.733, -5.409], [6.294, 5.424, -5.365], [4.726, 2.742, -5.388], [4.699, 0.923, -4.796], [6.303, 3.62, -4.792], [1.568, 0.907, -4.824], [3.143, 3.639, -4.812], [4.718, 0.908, -2.846], [6.291, 3.632, -2.846], [1.573, 0.908, -2.846], [3.145, 3.632, -2.846], [0.0, 0.0, -2.178], [7.864, 2.724, -2.178], [6.291, 5.448, -2.178], [4.718, 2.724, -2.178], [0.0, 0.0, -0.286], [7.864, 2.724, -0.286], [6.291, 5.448, -0.286], [4.718, 2.724, -0.286], [4.718, 0.908, 0.286], [6.291, 3.632, 0.286], [1.573, 0.908, 0.286], [3.145, 3.632, 0.286], [4.718, 0.908, 2.252], [6.291, 3.632, 2.252], [1.573, 0.908, 2.252], [3.145, 3.632, 2.252], [0.0, 0.0, 2.919], [7.864, 2.724, 2.919], [6.291, 5.448, 2.919], [4.718, 2.724, 2.919], [0.001, 0.002, 4.811], [7.864, 2.724, 4.81], [6.293, 5.446, 4.811], [4.716, 2.723, 4.811], [4.718, 0.908, 5.394], [6.29, 3.628, 5.385], [1.577, 0.908, 5.385], [3.144, 3.635, 5.385], [1.588, 0.91, 7.343], [3.137, 3.643, 7.343], [6.287, 3.616, 7.344], [4.718, 0.908, 7.358], [7.866, 2.722, 8.011], [6.295, 5.427, 8.012], [0.016, 0.013, 8.011], [4.7, 2.73, 8.014], [6.284, 5.377, 9.903], [1.577, 2.722, 9.915], [0.062, 0.027, 9.902], [4.664, 2.764, 9.906], [4.718, 0.907, 10.386], [1.646, 0.909, 10.486], [6.263, 3.563, 10.486], [3.106, 3.695, 10.489], [4.716, 0.904, 12.131], [6.537, 3.141, 12.391], [2.618, 3.699, 12.397], [1.865, 1.326, 12.396], [4.726, 4.528, 13.29], [6.316, 1.0, 13.809], [3.828, 2.232, 13.806], [7.16, 4.918, 13.814], [1.576, 2.715, 14.519], [5.51, 3.155, 15.114], [3.137, 4.537, 15.12], [2.373, 0.456, 15.123], [4.724, 0.901, 15.732], [3.153, 2.716, 16.444], [7.079, 4.079, 16.443], [0.792, 1.349, 16.442], [4.721, 4.53, 17.06], [5.502, 2.26, 17.718], [8.653, 4.991, 17.722], [3.156, 0.898, 17.714], [1.577, 2.711, 18.381], [6.294, 4.539, 19.019], [0.787, 0.441, 19.022], [3.932, 3.16, 19.026], [4.726, 0.899, 19.672], [2.338, 4.092, 20.319], [2.378, 1.339, 20.337], [6.314, 2.722, 20.318]]}}], "notes_on_the_results": {"notes": ["in cell 2 the two interfaces together hold much more N than the semiconductor's formula gives, as the search could add and remove atoms; a real contact with less N to draw on could have another barrier", "the search could add or remove atoms at the chemical potentials given, as if from a reservoir, and the interface energy includes what that gained; had the two crystals been their only source, with pure elements left over or the alloy's proportions shifted, the same cells would give 2.80 J/m², or less if those elements reacted in turn"]}, "run_times": ["structure search with the learned potential PET-MAD, 2 runs (107 to 108 atoms): 570 to 755 s each on 16 vCPUs (AMD EPYC).", "r²SCAN relaxation in our DFT code, 2 runs (107 to 108 atoms): 218 to 486 s each on 16 vCPUs (AMD EPYC).", "r²SCAN single point in our DFT code (107 atoms): 736 s on 16 vCPUs (AMD EPYC).", "r²SCAN single point in our DFT code (108 atoms): 154 s on 16 vCPUs (Intel Xeon)."]}